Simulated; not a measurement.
{"formula": "Y3InAl3", "space_group": "C2/m", "property": "relaxed structure and formation energy", "method": {"name": "r²SCAN", "program": "dft", "known_error": "On alloys and other crystals with few anions or none in our tests, it missed measured formation enthalpies by 0.05 eV per atom and volumes by 1.5% on average. Its competing phases and elements may have used any of our builds. Put on one zero, their energies agreed within 0.13 meV per atom in nine of ten, but about one magnetic run in fifty ended in another state."}, "notes": ["A learned potential took the relaxation's first steps, and DFT finished it. No distortion of lower symmetry was looked for, except any that an order of spins or orbitals brings, so the crystal may be unstable against one.", "The hull is built from a list of measured and predicted phases of these elements, in the same method. Most of those were relaxed by a learned potential and then loosely by DFT, which in a few left the potential's cell as it was.", "In our tests the cohesive energies of 22 transition metals missed by 0.4 eV per atom on average, and a compound carries its elements' errors in proportion.", "The states at the Fermi level are averaged over about 0.1 eV.", "A label such as Y1 counts that element's sites, in the structure's order.", "The formation energy is relative to hcp Y (ferromagnetic in r²SCAN, unlike the real metal; the moments lower that metal by about 40 meV per Y atom), tetragonal In and fcc Al.", "Our list of phases has no other structure of this formula, so none was compared."], "caution": "Some of these results are doubtful; see the notes after them.", "values": {"formation_energy_eV_per_atom": -0.505, "energy_above_hull_meV_per_atom": 79, "cohesive_energy_eV_per_atom": 4.15, "band_gap_eV": 0.0, "states_at_fermi_level_per_eV_per_atom": 0.53, "unenhanced_sommerfeld_coefficient_mJ_per_K2_per_mol_of_atoms": 1.24, "density_g_per_cm3": 4.48, "volume_Å3_per_atom": 24.47, "magnetic_order": "ferromagnetic", "kind_of_order_is_decided_in_this_method": false, "net_moment_μB_per_formula_unit": 1.11, "dimensions_of_bonding": 3, "is_polar": false, "nearest_neighbours_Å": {"Al–Al": 2.61, "In–Al": 2.72, "Y–Al": 3.09}, "neighbours": {"Y1": "6 Al (2 at 3.14, 2 at 3.20 and 2 at 3.25 Å), 4 In (2 at 3.24, 1 at 3.25 and 1 at 3.56 Å) and 2 Y at 3.78 and 3.81 Å [1 more Al at 3.72 Å]", "Y2": "7 Al (4 at 3.12, 1 at 3.21 and 2 at 3.26 Å) and 8 Y at 3.68 to 4.12 Å", "Y3": "6 Al at 3.09 to 3.29 Å, 2 In at 3.33 Å and 7 Y at 3.68 to 4.04 Å", "In": "4 Al (2 at 2.72, 1 at 2.76 and 1 at 2.96 Å) and 6 Y at 3.24 to 3.56 Å", "Al1": "1 Al at 2.61 Å, 3 In (2 at 2.72 and 1 at 2.96 Å) and 5 Y (2 at 3.20, 1 at 3.24 and 2 at 3.25 Å)", "Al2": "2 Al at 2.62 and 2.64 Å (102° apart) and 7 Y at 3.09 to 3.26 Å", "Al3": "1 Al at 2.64 Å, 1 In at 2.76 Å (Al–Al–In 106°) and 7 Y at 3.12 to 3.29 Å"}, "shortest_distances_of_other_pairs_Å": {"In–In": 3.86}, "lowest_mixture_of_other_formulas": [{"formula": "YAl2", "space_group": "Fd-3m", "share_of_atoms": 0.643, "formation_energy_eV_per_atom": -0.581, "structure_is_from": "the Materials Project"}, {"formula": "Y3In2", "space_group": "I4/mcm", "share_of_atoms": 0.357, "formation_energy_eV_per_atom": -0.592, "structure_is_by_analogy": true}], "energy_above_that_mixture_meV_per_atom": 79}, "structure": {"cell": {"a": 11.134, "b": 4.495, "c": 14.522, "beta": 109.45}, "sites": [["Y", "4i", 0.0232, 0, 0.3757], ["Y", "4i", 0.106, 0, 0.9251], ["Y", "4i", 0.2355, 0, 0.2198], ["In", "4i", 0.2625, 0, 0.6107], ["Al", "4i", 0.3773, 0, 0.454], ["Al", "4i", 0.3941, 0, 0.9255], ["Al", "4i", 0.4777, 0, 0.7753]], "relaxed_in": "r²SCAN", "before_relaxation": {"source": "a calculated one from the Alexandria database", "space_group": "C2/m", "cell": {"a": 11.168, "b": 4.52, "c": 14.399, "beta": 109.12}, "sites": [["Y", "4i", 0.0224, 0, 0.3748], ["Y", "4i", 0.1075, 0, 0.9257], ["Y", "4i", 0.2343, 0, 0.2177], ["In", "4i", 0.2636, 0, 0.6122], ["Al", "4i", 0.3773, 0, 0.4528], ["Al", "4i", 0.3929, 0, 0.9263], ["Al", "4i", 0.4828, 0, 0.7768]]}}, "notes_on_the_results": {"notes": ["The magnetic order is undecided, since the lowest states are too close to rank with confidence. DFT often gives a metal weak moments that the real one lacks, so this one's may not be real."]}, "run_times": {"relaxation_and_ground_state": ["The learned potential PET-MAD, first guess at the structure, which DFT may not use (14 atoms): 9 s on 4 vCPUs (Intel Xeon).", "r²SCAN single point (14 atoms, 36 k-points, spin-polarised): 17 s on 4 vCPUs (AMD EPYC).", "r²SCAN single point, 17 runs: from 6 s (14 atoms, 120 k-points, light settings) to 2.1 min (28 atoms, 60 k-points, spin-polarised, light settings) on 16 vCPUs (AMD EPYC), summing to 12 min.", "r²SCAN relaxation (14 atoms, 120 k-points, spin-polarised, 5 steps): 35 s on 16 vCPUs (AMD EPYC).", "r²SCAN single point with band energies (14 atoms, 384 k-points, bands at 232 k-points, spin-polarised): 51 s on 16 vCPUs (AMD EPYC).", "Together these used 3.7 vCPU-hours."]}}